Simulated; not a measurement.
{"material": "amorphous SiO₂/largely crystalline HfO₂ with an oxide layer of 75% Al and 25% Li", "family": "dipole layers between amorphous silica and largely crystalline hafnia", "design": {"dopant": "Al", "codopant": "Li", "share": 25}, "added_cations_1e14_per_cm2": {"Al": 5.44, "Li": 1.81}, "method": "Learned potentials made this structure. NEP89 quenched the two films, and PET-MAD relaxed them, and then, with every mass set to 25 u, melted the middle of the stack at 5000 K, held it at 3200 K for 4.5 ps, cooled it to 1400 K in 9 ps and then to 100 K, and relaxed it. r²SCAN at 500 eV (PAW, Γ point, dipole correction) then relaxed it for up to 12 steps, towards 0.12 eV/Å. Atoms tagged 0 stayed where the potentials put them, and those tagged 2 moved as one body. The undoped stacks' and crystalline oxides' values were calculated beforehand in the DFT code, with the same PAW files. A threshold shift is the vacuum step of a blank, which is the same stack with a layer of HfO₂, less this stack's.", "check_against_measurements": "This method missed its check: for six elements, differences between mean shifts were 0.32 V off, where 0.25 was allowed and predicting no change gives 0.44. That supports a large change's direction, and not its size. The other quantities are unchecked. Measured with Al alone, in other stacks: +40 mV for each 10¹⁴/cm² (Suarez-Segovia et al., IEEE Electron Device Letters), and +0.12 V for 0.56 nm of its oxide (Zheng et al., IEEE Transactions on Electron Devices, 2022). No measured shift was compared for Li.", "limits": "There is no silicon channel, gate metal or fixed charge, and the layer was put at the interface by hand. The potentials have no explicit long-range electrostatics. PET-MAD's energies favour large dipoles more than r²SCAN's do, so it probably exaggerates differences between layers. The slab's free faces can set its gap. The melt's height is fixed by an assumed volume for each oxide, which the added thickness mostly repeats.", "note": "This is one small glass. Its step scatters from glass to glass by 0.6 to 1.2 V, depending on the layer, so only the mean of many is a prediction. A state's shares are as the DFT code divides it among the atoms, and another division would give other shares.", "zero_of_the_shifts": "The blank only adds HfO₂ to HfO₂, which should shift nothing, yet its vacuum step lies 0.26 ± 0.05 V from that of the stack with no layer, for an unknown cause. So the zero of these shifts is unsure by about that much, and those from the blank were mostly more negative than the measured ones.", "threshold_shift_of_all_cells_V": {"mean": -0.305, "standard_error": 0.081, "cells": 128, "mean_from_the_stack_with_no_layer": -0.041}, "r2SCAN": {"vacuum_step_hafnia_less_silica_eV": -1.232, "slab_gap_eV": 4.318, "highest_filled_state_shares": {"Si": 0.0, "O": 0.94, "Hf": 0.05, "Al": 0.01, "Li": 0.0}, "lowest_empty_state_shares": {"Si": 0.0, "O": 0.41, "Hf": 0.59, "Al": 0.0, "Li": 0.0}, "threshold_shift_V": -0.563, "largest_force_left_eV_per_angstrom": 0.098, "dopants": {"Al": {"effective_coordination_number": 4.3, "oxygen_bond_angstrom": 1.799, "share_of_its_oxygens_on_Si": 0.31, "share_of_its_oxygens_on_Hf": 0.81}, "Li": {"effective_coordination_number": 2.49, "oxygen_bond_angstrom": 1.953, "share_of_its_oxygens_on_Si": 0.4, "share_of_its_oxygens_on_Hf": 0.6}}, "Si_O_Si_bridges": 41, "oxygens_on_one_Si": 14, "O_O_bonds": 0}, "structure_from_the_learned_potentials": {"cell_angstrom": [10.5, 10.5, 28.0], "elements": "Si O O Si O O Si O O O O O O O O O O O Si Si O Si O O O O Si Si O O Si O O Si Si O Si O Si Si O O O O Si Si O O O O O O O Si Si O O O Si Si Si O O Si O O O Si O O O Si O O O O Hf O O O O Hf O O O O Hf O O O O O O Hf O Hf O O Hf O O O O Hf Hf Hf Hf Hf O Hf Hf Hf Hf O Hf Hf Hf O Hf O O O O Hf O Hf O O O O O O O O O O Hf O O Hf O Hf O O O Al Al O Al Al O Li O O O O Li O O Al Al O", "tags": "001001101000110110010000100110111011001001111000011011011100100101110101111211211112112222121222212212221121211121221122111221112212122211222112111111111111111111", "positions_angstrom": [[9.808, 4.388, 5.957], [6.827, 3.411, 7.751], [5.46, 4.305, 12.891], [0.954, 9.727, 6.405], [6.502, 7.398, 5.409], [4.879, 7.147, 9.882], [3.054, 4.543, 9.218], [2.878, 5.903, 8.313], [8.523, 7.525, 9.736], [0.759, 0.532, 5.419], [5.803, 4.938, 5.961], [9.678, 7.114, 7.413], [2.266, 4.609, 15.98], [5.869, 1.629, 9.374], [9.866, 4.404, 7.572], [2.736, 8.232, 9.057], [9.671, 1.45, 11.864], [4.779, 7.23, 7.246], [6.358, 0.833, 6.393], [8.748, 0.421, 11.099], [8.28, 4.0, 5.563], [10.03, 7.358, 5.849], [0.396, 3.266, 5.464], [7.738, 0.859, 7.291], [6.15, 3.985, 10.344], [0.888, 8.255, 5.723], [6.811, 3.658, 6.155], [9.405, 7.912, 11.049], [4.979, 9.998, 10.778], [4.859, 0.7, 7.109], [0.011, 3.604, 9.074], [2.936, 8.264, 11.666], [4.845, 2.079, 11.692], [3.263, 0.778, 7.543], [5.781, 3.174, 8.928], [3.606, 4.463, 10.824], [3.914, 7.117, 8.589], [10.159, 9.804, 7.427], [5.744, 0.875, 10.798], [6.037, 6.415, 6.604], [4.265, 3.652, 8.57], [3.257, 5.378, 13.873], [0.544, 2.056, 9.619], [1.542, 4.139, 9.151], [1.754, 5.369, 14.49], [0.844, 1.93, 6.27], [7.196, 6.24, 7.763], [6.655, 10.052, 5.412], [10.175, 5.834, 5.283], [1.344, 10.084, 10.372], [9.567, 4.061, 10.27], [2.39, 1.992, 6.833], [0.504, 7.702, 10.762], [1.754, 1.166, 10.183], [7.415, 8.677, 5.806], [9.073, 9.399, 11.542], [7.081, 6.07, 13.999], [3.044, 1.067, 9.133], [9.21, 0.554, 7.938], [8.287, 7.394, 8.181], [6.867, 4.514, 13.77], [6.299, 2.237, 5.548], [8.869, 8.301, 5.162], [1.883, 8.557, 10.395], [10.222, 1.77, 7.469], [6.097, 7.866, 12.329], [7.195, 0.775, 11.476], [4.94, 3.781, 11.448], [7.6, 8.695, 7.448], [8.892, 0.432, 9.489], [2.43, 9.941, 7.073], [7.417, 7.436, 13.141], [4.359, 0.707, 17.079], [6.211, 0.295, 19.082], [7.794, 6.015, 17.125], [6.201, 9.088, 22.827], [4.582, 1.872, 18.557], [4.31, 8.684, 18.038], [2.703, 9.091, 22.829], [0.708, 10.067, 13.872], [6.24, 5.39, 19.179], [10.232, 0.372, 15.522], [3.543, 2.48, 14.145], [4.447, 6.686, 20.825], [10.107, 8.79, 16.007], [0.402, 6.284, 17.074], [4.446, 2.688, 22.401], [9.699, 6.649, 22.786], [0.949, 9.41, 21.016], [2.699, 3.836, 22.838], [9.978, 2.089, 14.565], [6.197, 1.395, 22.772], [7.986, 8.358, 14.309], [2.7, 0.025, 21.296], [0.942, 1.44, 20.816], [6.201, 0.026, 21.299], [4.445, 1.435, 20.815], [2.497, 8.815, 15.644], [9.701, 0.03, 21.302], [9.701, 9.093, 22.834], [1.568, 8.387, 17.931], [4.45, 9.408, 21.01], [7.95, 1.439, 20.82], [4.451, 7.942, 22.406], [8.293, 7.937, 16.259], [2.239, 8.976, 13.664], [0.947, 2.688, 22.406], [9.942, 3.075, 12.934], [6.194, 3.836, 22.829], [0.263, 7.177, 18.827], [6.337, 4.574, 17.289], [4.141, 4.022, 15.004], [7.952, 7.942, 22.406], [1.176, 0.712, 16.897], [6.198, 5.276, 21.305], [2.698, 5.277, 21.311], [4.624, 6.816, 18.7], [6.302, 3.965, 15.214], [0.95, 7.944, 22.411], [9.697, 1.397, 22.776], [9.772, 2.796, 18.315], [2.662, 0.34, 19.168], [4.888, 5.931, 16.937], [9.699, 5.279, 21.312], [7.953, 6.688, 20.824], [2.843, 9.904, 17.337], [9.78, 0.32, 19.228], [6.413, 7.827, 19.024], [7.95, 4.162, 21.019], [7.954, 9.411, 21.013], [2.88, 5.609, 18.966], [2.7, 6.649, 22.782], [9.017, 7.97, 18.404], [2.695, 1.394, 22.767], [0.949, 4.163, 21.024], [6.203, 6.646, 22.776], [8.229, 1.444, 18.475], [2.487, 2.884, 18.587], [4.445, 4.159, 21.014], [7.948, 2.69, 22.406], [9.697, 3.839, 22.838], [0.865, 1.625, 18.737], [4.386, 3.534, 17.139], [0.945, 6.69, 20.828], [1.287, 6.923, 14.59], [1.063, 7.74, 16.2], [5.997, 9.307, 18.143], [9.493, 5.583, 19.27], [7.858, 6.679, 18.987], [3.411, 1.413, 12.8], [8.086, 3.827, 13.02], [8.055, 4.907, 10.681], [8.674, 6.944, 12.144], [3.583, 10.305, 13.357], [6.892, 9.114, 16.705], [0.713, 4.471, 13.667], [9.831, 4.674, 17.666], [8.645, 0.759, 16.714], [2.187, 1.744, 11.625], [4.814, 8.303, 11.223], [2.836, 4.368, 17.693], [6.548, 2.748, 18.238]]}, "structure_after_r2SCAN": {"cell_angstrom": [10.5, 10.5, 28.0], "elements": "Si O O Si O O Si O O O O O O O O O O O Si Si O Si O O O O Si Si O O Si O O Si Si O Si O Si Si O O O O Si Si O O O O O O O Si Si O O O Si Si Si O O Si O O O Si O O O Si O O O O Hf O O O O Hf O O O O Hf O O O O O O Hf O Hf O O Hf O O O O Hf Hf Hf Hf Hf O Hf Hf Hf Hf O Hf Hf Hf O Hf O O O O Hf O Hf O O O O O O O O O O Hf O O Hf O Hf O O O Al Al O Al Al O Li O O O O Li O O Al Al O", "tags": "001001101000110110010000100110111011001001111000011011011100100101110101111211211112112222121222212212221121211121221122111221112212122211222112111111111111111111", "positions_angstrom": [[9.808, 4.388, 5.957], [6.827, 3.411, 7.751], [5.408, 4.422, 12.806], [0.954, 9.727, 6.405], [6.502, 7.398, 5.409], [4.87, 7.147, 9.874], [3.046, 4.539, 9.194], [2.878, 5.903, 8.313], [8.531, 7.536, 9.727], [0.759, 0.532, 5.419], [5.803, 4.938, 5.961], [9.678, 7.114, 7.413], [2.16, 4.915, 15.718], [5.881, 1.648, 9.36], [9.866, 4.404, 7.572], [2.73, 8.24, 9.018], [9.575, 1.544, 11.827], [4.779, 7.23, 7.246], [6.358, 0.833, 6.393], [8.711, 0.456, 11.091], [8.28, 4.0, 5.563], [10.03, 7.358, 5.849], [0.396, 3.266, 5.464], [7.738, 0.859, 7.291], [6.144, 4.027, 10.311], [0.888, 8.255, 5.723], [6.811, 3.658, 6.155], [9.416, 7.952, 11.03], [4.924, 10.036, 10.681], [4.859, 0.7, 7.109], [0.011, 3.619, 9.055], [2.938, 8.328, 11.609], [4.834, 2.135, 11.651], [3.263, 0.778, 7.543], [5.779, 3.186, 8.92], [3.566, 4.49, 10.792], [3.914, 7.117, 8.589], [10.159, 9.804, 7.427], [5.711, 0.893, 10.777], [6.037, 6.415, 6.604], [4.265, 3.652, 8.57], [3.209, 5.643, 13.638], [0.496, 2.07, 9.616], [1.552, 4.095, 9.059], [1.688, 5.657, 14.216], [0.844, 1.93, 6.27], [7.196, 6.24, 7.763], [6.655, 10.052, 5.412], [10.175, 5.834, 5.283], [1.342, 10.115, 10.354], [9.629, 4.116, 10.307], [2.39, 1.992, 6.833], [0.506, 7.74, 10.724], [1.732, 1.2, 10.158], [7.415, 8.677, 5.806], [9.085, 9.44, 11.518], [7.0, 6.19, 13.889], [3.026, 1.093, 9.12], [9.21, 0.554, 7.938], [8.287, 7.394, 8.181], [6.835, 4.631, 13.656], [6.299, 2.237, 5.548], [8.869, 8.301, 5.162], [1.882, 8.587, 10.349], [10.222, 1.77, 7.469], [6.116, 7.963, 12.197], [7.147, 0.746, 11.468], [4.916, 3.825, 11.39], [7.6, 8.695, 7.448], [8.87, 0.441, 9.48], [2.43, 9.941, 7.073], [7.4, 7.528, 13.038], [4.219, 1.065, 16.837], [6.068, 0.642, 18.83], [7.676, 6.371, 16.915], [6.049, 9.468, 22.577], [4.445, 2.211, 18.324], [4.183, 9.04, 17.81], [2.551, 9.47, 22.579], [0.706, 10.366, 13.676], [6.089, 5.755, 18.945], [10.165, 0.718, 15.267], [3.461, 2.722, 14.011], [4.296, 7.065, 20.574], [10.026, 9.138, 15.782], [0.284, 6.617, 16.834], [4.294, 3.067, 22.151], [9.547, 7.029, 22.536], [0.798, 9.789, 20.765], [2.548, 4.216, 22.588], [10.036, 2.452, 14.339], [6.045, 1.774, 22.521], [7.947, 8.508, 14.151], [2.548, 0.404, 21.045], [0.79, 1.819, 20.566], [6.05, 0.405, 21.048], [4.294, 1.814, 20.565], [2.425, 9.064, 15.468], [9.549, 0.409, 21.051], [9.549, 9.472, 22.583], [1.439, 8.738, 17.72], [4.299, 9.787, 20.76], [7.798, 1.818, 20.569], [4.299, 8.321, 22.155], [8.203, 8.314, 16.118], [2.177, 9.197, 13.503], [0.795, 3.067, 22.156], [9.938, 3.322, 12.636], [6.042, 4.216, 22.578], [0.153, 7.519, 18.592], [6.221, 4.92, 17.086], [4.069, 4.297, 14.806], [7.8, 8.321, 22.156], [1.069, 1.056, 16.658], [6.046, 5.656, 21.054], [2.546, 5.656, 21.061], [4.484, 7.169, 18.441], [6.255, 4.116, 15.096], [0.798, 8.323, 22.16], [9.546, 1.776, 22.526], [9.623, 3.148, 18.047], [2.521, 0.702, 18.923], [4.762, 6.256, 16.686], [9.548, 5.659, 21.062], [7.801, 7.067, 20.573], [2.712, 10.254, 17.104], [9.633, 0.689, 18.973], [6.289, 8.177, 18.743], [7.798, 4.541, 20.768], [7.802, 9.79, 20.763], [2.73, 5.978, 18.703], [2.548, 7.028, 22.532], [8.908, 8.341, 18.203], [2.544, 1.774, 22.516], [0.797, 4.542, 20.773], [6.051, 7.025, 22.526], [8.103, 1.785, 18.178], [2.322, 3.257, 18.346], [4.293, 4.538, 20.763], [7.796, 3.07, 22.155], [9.545, 4.218, 22.588], [0.72, 1.989, 18.485], [4.258, 3.879, 16.945], [0.794, 7.07, 20.578], [1.218, 7.214, 14.345], [0.954, 8.052, 15.968], [5.863, 9.659, 17.884], [9.343, 5.946, 19.02], [7.731, 7.041, 18.752], [3.372, 1.552, 12.76], [8.044, 3.999, 12.841], [8.043, 4.95, 10.688], [8.689, 6.978, 12.114], [3.615, 10.448, 13.266], [6.778, 9.506, 16.455], [0.668, 4.779, 13.345], [9.666, 5.045, 17.397], [8.55, 1.108, 16.417], [2.158, 1.837, 11.568], [4.786, 8.355, 11.164], [2.695, 4.719, 17.444], [6.416, 3.094, 18.019]]}, "run_times": ["melt and quench of 2 cells with the learned potential PET-MAD, 64 runs (162 atoms): 2,732 to 5,122 s each on 4 vCPUs (AMD EPYC, Intel Xeon).", "r²SCAN relaxation, 128 runs (162 atoms): 128 to 1,038 s each on 16 vCPUs (AMD EPYC, Intel Xeon).", "HSE06 single point, 4 runs (162 atoms): 562 to 957 s each on 16 vCPUs (AMD EPYC, Intel Xeon)."]}